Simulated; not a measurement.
{"formula": "Rb4TlCl5", "space_group": "I4/m", "property": "spin–orbit splittings at the band edges", "method": {"name": "r²SCAN with spin–orbit coupling", "program": "dft", "known_error": "In our tests on 11 semiconductors with no atom heavier than tellurium, r²SCAN's split-off energies were typically 5% under the measured ones (in Carrier and Wei, arXiv:cond-mat/0403409), while its gaps are usually too narrow, and its spin splittings have had only one test against measurement (Sakano et al., arXiv:1205.3005)."}, "notes": ["The bands, and so the gap, were made self-consistent with spin–orbit coupling, with no atom moved.", "The crystal has an inversion, which with time reversal keeps every level twofold, so no band's spins are split.", "Coordinates of k are in the reciprocal axes of the conventional cell.", "The remaining notes are on the crystal's structure and ground state.", "Without spin–orbit coupling, the gap in r²SCAN+rVV10 of a halide of Tl or Pb is typically about 10% too narrow.", "With spin–orbit coupling a gap in r²SCAN+rVV10 is usually too narrow, so it needn't be nearer the real one than the gap without."], "values": {"r²SCAN_gap_without_the_coupling_eV": 4.56, "r²SCAN_gap_with_the_coupling_eV": 4.06, "valence_top_at": "zone-boundary point k = (0.5, 0.5, 0.5)", "conduction_bottom_at": "zone-boundary point k = (0.5, 0.5, 0.5)", "valence_spin_splitting_meV": 0, "valence_spin_splitting_coefficient_α_eV_Å": 0, "conduction_spin_splitting_meV": 0, "conduction_spin_splitting_coefficient_α_eV_Å": 0}, "structure": {"cell": {"a": 10.286, "c": 6.506}, "sites": [["Rb", "8h", 0.2011, 0.4002, 0], ["Tl", "2a", 0, 0, 0], ["Cl", "2b", 0, 0, 0.5], ["Cl", "8h", 0.0982, 0.703, 0]], "relaxed_in": "r²SCAN+rVV10", "starting_structure": "a calculated one from the Alexandria database"}, "ground_state": {"method": "r²SCAN+rVV10", "program": "dft", "energy_above_hull_meV_per_atom": 11, "magnetic_order": "none"}, "notes_on_the_results": {"notes": ["Without the coupling, neither edge is a threefold level that lies clear of the other bands, so no split-off energy is given."]}, "run_times": {"this_property": ["r²SCAN single point, 2 runs (10 atoms): 6 s (32 k-points) and 8 s (108 k-points) on 4 vCPUs (AMD EPYC).", "r²SCAN single point with band energies, 2 runs (10 atoms, 32 k-points): 11 s (bands at 43 k-points) and 15 s (bands at 38 k-points) on 4 vCPUs.", "r²SCAN+SOC single point with band energies (10 atoms, 32 k-points, with a search for the band edges over many further k-points): 7 s on 16 vCPUs (AMD EPYC).", "Together these used 4.5 vCPU-minutes."]}}